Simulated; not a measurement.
{"formula": "Sr2RhNbO6", "space_group": "R-3", "property": "elastic stiffness", "method": {"name": "r²SCAN, from the stresses under strains of about 1% with the atoms relaxed, at 0 K", "program": "dft", "known_error": "In our tests of r²SCAN on semiconductors and insulators without moments, the bulk modulus was typically 6% from the measured one (167 crystals), and the shear modulus 4%, mostly too high (57)."}, "notes": ["The constants are the independent ones, in Voigt's notation, with x along a and y in the plane of a and b.", "The first three moduli are a polycrystal's, as Hill's means of Reuss's and Voigt's bounds, and they give the sound speeds and the Debye temperature. The hydrostatic bulk modulus is a single crystal's, in the limit of zero pressure. The minimum conductivity is Cahill's estimate of what vibrations alone would carry in the same solid fully disordered, at high temperature, and isn't the crystal's.", "An elastically stable crystal can still have unstable vibrations.", "The remaining notes are on the crystal's structure and ground state.", "In our tests on compounds of Rh, Ir, Pd, Pt or Au with oxygen or a halogen, the gap in r²SCAN was typically 30 to 50% narrower than HSE06's, which may itself be too wide."], "caution": "Some of these results are doubtful; see the notes after them.", "values": {"bulk_modulus_GPa": 184, "shear_modulus_GPa": 53.3, "young_modulus_GPa": 146, "poisson_ratio": 0.37, "elastically_stable": true, "elastic_constants_GPa": {"C11": 251, "C12": 173, "C13": 142, "C33": 245, "C44": 74.1, "C14": 11.1, "C15": -6.5}, "density_g_per_cm3": 6.2, "hydrostatic_bulk_modulus_GPa": 184, "bulk_modulus_bounds_GPa": [184, 185], "shear_modulus_bounds_GPa": [49.8, 56.8], "universal_anisotropy_index": 0.7, "bulk_over_shear_modulus": 3.46, "young_moduli_along_x_y_z_GPa": [115, 115, 150], "linear_compressibilities_along_x_y_z_per_TPa": [1.62, 1.62, 2.2], "longitudinal_sound_speed_km_per_s": 6.42, "transverse_sound_speed_km_per_s": 2.93, "mean_sound_speed_km_per_s": 3.3, "debye_temperature_K": 424, "minimum_lattice_thermal_conductivity_W_per_m_K": 1.3}, "structure": {"cell": {"a": 5.635, "c": 13.639}, "sites": [["Sr", "6c", 0, 0, 0.2492], ["Rh", "3a", 0, 0, 0], ["Nb", "3b", 0, 0, 0.5], ["O", "18f", 0.0047, 0.4592, 0.2493]], "relaxed_in": "r²SCAN", "starting_structure": "a calculated one, made by putting other elements into a structure from the Materials Project or the Crystallography Open Database and relaxing it with the learned potential PET-OMat"}, "ground_state": {"method": "r²SCAN", "program": "dft", "energy_above_hull_meV_per_atom": 0, "magnetic_order": "none"}, "notes_on_the_results": {"notes": ["The constants are rough, as the different strains' results disagree by up to 22 GPa."]}, "run_times": {"this_property": ["r²SCAN relaxation in a fixed cell for the elastic constants, 5 runs (10 atoms, 162 k-points): from 6 s (1 step) to 34 s (10 steps) on 16 vCPUs (AMD EPYC), summing to 1.7 min."]}}